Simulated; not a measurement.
{"title": "Diffusion of W through Ti₂N, by Ti vacancies", "series": ["Guests in Ti₂N, on the Ti site", "W in conducting nitrides, on a metal's site"], "method": "Plane-wave PAW DFT in our DFT code, in a neutral periodic cell of the ideal crystal, of fixed size, at 0 K, with no zero-point energy or spin–orbit coupling. The learned potential PET-MAD-S 1.6 proposed starting structures, and gives none of the values. r²SCAN relaxed them with quicker settings: a 2×2×2 k-mesh, a smearing of 0.2 eV, coarser grids, larger cores for a host's late metals, and plane waves that fade out around 390 eV. r²SCAN's energies are single points at those structures, on a 6×6×6 mesh (interpolated from a coarser one) with that cutoff at 510 eV and a search for lower electronic and magnetic states, and are extrapolated from a smearing of 0.1 eV to none. PBEsol, RPBE and optB86b-vdW gave single points on the coarse mesh, with spin only where r²SCAN has moments and with those structures stretched to each one's own lattice, and take r²SCAN's correction for the mesh. HSE06 did likewise at r²SCAN's lattice, for r²SCAN's lowest form and highest saddle alone, though a hybrid on so coarse a mesh is unreliable in a conductor.", "search": "The potential found 16 forms and tried 55 paths between them. r²SCAN then made 16 relaxations, screened the saddles that could matter by single points, and made 4 climbing-image elastic bands, from bent starts. No saddle's vibrations were calculated. The search allows one vacancy, within 5.2 Å of the guest, and at most one host atom on a wrong site, so it leaves out clusters of vacancies. This is diffusion through the perfect lattice, while in a real film grain boundaries are often much faster.", "definitions": "The migration barrier is the highest saddle of the lowest path found on which the guest can travel without end, over the defect's lowest form. The pair has to travel as a whole, so the vacancy must also get round the guest, or leave it and come back. A binding energy is positive where the two attract. The activation energies are the highest saddle over the lone guest on its site, with and without the cost of making the vacancy, and hold at low temperature while few guests are paired. But where a vacancy costs less than the binding energy, most guests on these sites are paired in equilibrium, so the one with equilibrium vacancies counts from the pair, and equals the migration barrier. Clusters aren't allowed for. A guest that prefers another sort of site has to pay that difference too. A removed host atom goes to a reservoir at either of two limits. Each is where the host meets that pure element (hexagonal close-packed Ti; N₂ gas) or, if that comes first, where the other element's vacancies cost nothing. Each method has its own limits, which are named as in r²SCAN. These are outer bounds, which ignore antisites, the host's other compounds and any that the guest would form. A relaxation volume is by how much the defect would swell the crystal at a fixed shape (which the bulk modulus also assumes), and directions are on the conventional cell's three axes.", "known_errors": "Against measurements, the main method's activation energies with equilibrium vacancies, taken at a pure element's chemical potential or midway between the two and not at these records' narrower limits, were 51% off on average (2.25 eV, and at worst 101% too high, for Mo in MoSi₂) for 10 cases in TiC, ZrC, NbC, NiAl, MoSi₂, TiSi₂, CoSi₂ and TiN, and 9 were too high. That misses our mark for the values. The other functionals erred alike. The cell's size and the search's limits explain a part. The rest, which wasn't tested, is probably that real samples are off stoichiometry, and diffuse by clusters of defects or along boundaries. So diffusion in a real film may be many decades faster. The barrier wasn't checked apart from the other terms. In tests, a final mesh 1.6 times as dense moved 9 barriers by 0.01 eV on average (0.4% of their size, and 0.03 eV at most), and 21 vacancies' formation energies by 0.03 eV on average (1.4% of their size, and 0.13 eV at most). Cells of twice the size moved 14 barriers by 0.09 eV on average (3.0% of their size, and 0.39 eV at most), and 12 vacancies' formation energies by 0.07 eV on average (2.3% of their size, and 0.29 eV at most). VASP in our DFT code's place moved 7 barriers by 0.01 eV on average (0.3% of their size, and 0.02 eV at most), and 4 vacancies' formation energies by 0.01 eV on average (0.3% of their size, and 0.02 eV at most). The search can miss a lower path or form. Of 53 routes that a test searched again, twice as hard and with other potentials, 4 ended with a saddle or a resting form over 0.1 eV lower, and 2 with one that much higher, by up to 23% of the barrier. Binding energies are less sure in proportion. The denser mesh moved 7 of them by 0.03 eV on average (9% of their size, and 0.06 eV at most), and the larger cells moved 10 by 0.04 eV (10%, and 0.14 eV at most).", "host": {"name": "Ti₂N", "structure": "anti-rutile", "space_group": "P4_2/mnm (136)", "r²SCAN lattice constants, Å": [4.935, 4.935, 3.023], "r²SCAN bulk modulus, GPa": 217, "supercell": "96 sites, at least 11.57 Å from their images", "formation energy, eV per atom": {"r²SCAN": -1.47, "PBEsol": -1.47, "RPBE": -1.18, "optB86b-vdW": -1.45}, "r²SCAN chemical potentials, in eV from the pure elements'": {"Ti-rich": {"Ti": 0.0, "N": -4.4}, "N-rich": {"Ti": -2.2, "N": 0.0}}}, "values": {"migration barrier, eV": {"r²SCAN": 3.67, "PBEsol": 3.62, "RPBE": 3.44, "optB86b-vdW": 3.47, "HSE06": 3.82}, "vacancy's formation energy, eV": {"against pure Ti": {"r²SCAN": 3.86, "PBEsol": 4.1, "RPBE": 3.46, "optB86b-vdW": 3.94}, "Ti-rich": {"r²SCAN": 3.86, "PBEsol": 4.1, "RPBE": 3.46, "optB86b-vdW": 3.94}, "N-rich": {"r²SCAN": 1.66, "PBEsol": 1.89, "RPBE": 1.69, "optB86b-vdW": 1.76}}, "activation energy with equilibrium vacancies, eV": {"Ti-rich": {"r²SCAN": 7.24, "PBEsol": 7.42, "RPBE": 6.64, "optB86b-vdW": 7.13}, "N-rich": {"r²SCAN": 5.04, "PBEsol": 5.21, "RPBE": 4.86, "optB86b-vdW": 4.96}}, "binding energy of the lowest pair, eV": {"r²SCAN": 0.29, "PBEsol": 0.29, "RPBE": 0.27, "optB86b-vdW": 0.28}, "activation energy at a fixed concentration of vacancies, eV": {"r²SCAN": 3.38, "PBEsol": 3.32, "RPBE": 3.17, "optB86b-vdW": 3.19}, "r²SCAN binding energy of a pair 4.94 Å apart, partly with the quicker settings, eV": 0.04, "the path's highest hop that moves the guest": {"in which": "the guest moves 2.89 Å", "its top over the lowest pair, eV": {"r²SCAN": 3.67, "PBEsol": 3.62, "RPBE": 3.44, "optB86b-vdW": 3.47, "HSE06": 3.82}}, "directions": "That barrier is for travel in all three dimensions.", "agreement": "r²SCAN, PBEsol, RPBE and optB86b-vdW put the migration barrier from 3.44 to 3.67 eV, a spread of 6% of r²SCAN's value."}, "rates": {"about": "Each is log₁₀ of a rate in s⁻¹, as ν exp(−E/kT) with that functional's energy. ν is 3.3 THz, the frequency in a sine-shaped well of the limiting hop's r²SCAN height, length and mass. That leaves out the entropy and the number of equivalent hops, which can add two or more decades, and an error of 0.1 eV is 0.75 decades at 400 °C.", "one pair's passages over the highest saddle": {"100 °C": {"r²SCAN": -37.0, "PBEsol": -36.3, "RPBE": -33.9, "optB86b-vdW": -34.4}, "400 °C": {"r²SCAN": -15.0, "PBEsol": -14.6, "RPBE": -13.2, "optB86b-vdW": -13.5}, "800 °C": {"r²SCAN": -4.7, "PBEsol": -4.5, "RPBE": -3.6, "optB86b-vdW": -3.8}}}, "the lowest form, in r²SCAN": {"form": "The guest is on a site of Ti, 0.04 Å from its centre. Empty site: Ti (2.8 Å from the guest).", "guest's nearest atoms' distances, Å": {"N": [2.09, 2.09, 2.09]}, "guest's moment, μB": 0.0, "relaxation volume, Å³": -4.1, "atoms around the guest (x y z from it, Å)": "N -1.48 -1.48 0.00; N 1.01 1.01 1.53; N 1.01 1.01 -1.53; Ti 2.42 -0.46 1.50; Ti 2.41 -0.46 -1.50; Ti -0.46 2.42 -1.50; Ti -0.46 2.42 1.50; Ti -0.46 -2.47 1.51; Ti -2.47 -0.46 1.51; Ti -0.46 -2.47 -1.51; Ti -2.47 -0.46 -1.51; Ti -0.05 -0.05 3.05; Ti -0.05 -0.05 -3.05"}, "the highest saddle, in r²SCAN": {"on a hop in which": "the guest moves 2.89 Å", "guest's nearest atoms' distances, Å": {"N": [2.0, 2.24, 2.55], "Ti": [2.53]}, "guest's moment, μB": 0.0, "relaxation volume, Å³": -1.9, "atoms around the guest (x y z from it, Å)": "N -1.70 -0.35 0.98; N 0.85 1.99 -0.58; Ti -0.13 1.18 -2.23; N -1.53 -0.33 -2.01; Ti 2.49 0.74 -0.58; Ti 1.88 -1.75 0.89; Ti -2.59 0.70 -0.57; Ti -0.56 -1.29 2.45; N 0.86 -2.78 -0.60; Ti 1.86 -1.73 -2.03; Ti 2.29 0.69 2.40; N 0.91 2.21 2.50"}, "path": {"about": "Energies here are r²SCAN's with the quicker settings, over form A, which is the lowest with the final ones. These hops can be repeated without end, and each round advances the guest by 3.02 Å along [0 0 1] on average.", "forms": {"A": {"energy, eV": 0.0, "form": "The guest is on a site of Ti, 0.04 Å from its centre. Empty site: Ti (2.8 Å from the guest)."}, "B": {"energy, eV": 0.21, "form": "The guest is on a site of Ti, 0.06 Å from its centre. Empty site: Ti (2.9 Å from the guest)."}, "C": {"energy, eV": 0.23, "form": "The guest is on a site of Ti, 0.06 Å from its centre. Empty site: Ti (2.9 Å from the guest)."}, "D": {"energy, eV": 0.09, "form": "The guest is on a site of Ti, 0.08 Å from its centre. Empty site: Ti (3.6 Å from the guest)."}}, "hops": [{"from": "A", "to": "B", "in which": "an atom of Ti moves 2.83 Å", "top, eV": 2.44}, {"from": "B", "to": "C", "in which": "the guest moves 2.89 Å", "top, eV": 3.65}, {"from": "C", "to": "D", "in which": "an atom of Ti moves 2.83 Å", "top, eV": 2.43}, {"from": "D", "to": "C", "in which": "an atom of Ti moves 2.83 Å", "top, eV": 2.43}, {"from": "C", "to": "B", "in which": "the guest moves 2.89 Å", "top, eV": 3.65}, {"from": "B", "to": "A", "in which": "an atom of Ti moves 2.83 Å", "top, eV": 2.44}]}, "run_times": ["r²SCAN relaxation of the perfect supercell, in our DFT code (96 atoms): 59 s on 16 vCPUs (AMD EPYC).", "r²SCAN single points at the full cutoff, on the fine mesh with a search for lower electronic states, and on the coarse mesh, in our DFT code, 6 runs (95 to 96 atoms): 547 to 1,132 s each on 16 vCPUs (AMD EPYC, Intel Xeon).", "single points in PBEsol, RPBE, optB86b-vdW, in our DFT code, 4 runs (95 to 96 atoms): 85 to 312 s each on 8 vCPUs (AMD EPYC).", "relaxations of a reference crystal or molecule in each functional, in our DFT code, 8 runs (1 to 6 atoms): 7 to 43 s each on 8 vCPUs (AMD EPYC).", "a search for forms and paths with the learned potential PET-MAD-S 1.6, which only proposes structures (95 atoms): 723 s on 8 vCPUs (AMD EPYC).", "a stretch of the search for the lowest path, which is many r²SCAN relaxations and elastic bands, in our DFT code (95 atoms): 1,951 s on 16 vCPUs (AMD EPYC).", "single points in HSE06, in our DFT code (95 atoms): 40 s on one H200.", "a search for single sites' forms with the learned potential PET-MAD-S 1.6, which only proposes structures, 2 runs (95 to 96 atoms): 70 to 418 s each on 4 vCPUs (AMD EPYC, Intel Xeon).", "r²SCAN relaxations of one site, in our DFT code, 2 runs (95 to 96 atoms): 201 to 261 s each on 8 vCPUs (AMD EPYC)."]}